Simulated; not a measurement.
{"formula": "FeSeCl7", "space_group": "P1", "property": "orbital make-up of the electronic states", "method": {"name": "r²SCAN+U+rVV10 (U = 2.5 eV on Fe), with Löwdin's projections of the states", "program": "our DFT code", "known_error": "In our tests on eleven compounds of Cr to Ni, VASP's U, which acts on other orbitals than our DFT code's, gave the d states 1 to 9 points more of the valence edge, in one made the lowest empty state another band's, and moved the d states' centre up by up to 0.4 eV and the anion's p down by up to 0.6 in the five where those were compared, while another choice of orbitals often changes a share by 10 to 60% of itself."}, "notes": ["Our DFT code projects the states on free atoms' orbitals, made orthogonal by Löwdin's method, and our own script averages over energy, so counts and shares are approximate.", "A shell's centre is the mean energy of the middle 80% of its filled states, over all its element's atoms, and its marks are the means around their 10% and 90% points. Its count includes its share of the bonds, so a formally empty shell has one too.", "Energies are from the valence-band top, and states are counted down to −12 eV, or −17 for Se 4p and Cl 3p. A shell may have gaps between its marks, so its centre is a mean and needn't be a level. Weight in a distant band can pull a mark far out, and the centre too.", "The U lowers the filled states of the shell that it acts on and raises the empty ones, so these figures depend on its size.", "The shares of the highest filled and the lowest empty state are means over any states that are degenerate with them. Those within 0.3 eV can differ, since a flatter band nearby can outweigh that state.", "The rest of the states lies in shells that aren't named, such as most elements' outer s, or in no orbital, as between the atoms. Most metals' empty p shells aren't projected on, so their neighbours' counts and shares take in part of that weight.", "These states are calculated without spin–orbit coupling, which would split Se 4p.", "The remaining notes are on the crystal's structure and ground state.", "In our tests on five chlorides and bromides, the gap in r²SCAN with a U was up to 1.5 eV too narrow.", "r²SCAN+U+rVV10 can choose the wrong magnetic order, or give one to a crystal that really has none."], "structure": {"cell": {"a": 6.281, "b": 8.143, "c": 9.666, "alpha": 85.2, "beta": 77.48, "gamma": 82.95}, "sites": [["Fe", "1a", 0, 0, 0], ["Fe", "1a", 0.2652, 0.4294, 0.4361], ["Se", "1a", 0.4577, 0.3916, 0.9554], ["Se", "1a", 0.6829, 0.8264, 0.4289], ["Cl", "1a", 0.0482, 0.6444, 0.5339], ["Cl", "1a", 0.1801, 0.3632, 0.2381], ["Cl", "1a", 0.1723, 0.5025, 0.8758], ["Cl", "1a", 0.222, 0.2193, 0.5894], ["Cl", "1a", 0.3467, 0.0579, 0.9491], ["Cl", "1a", 0.4285, 0.9244, 0.3152], ["Cl", "1a", 0.4841, 0.8082, 0.6411], ["Cl", "1a", 0.5687, 0.6193, 0.0018], ["Cl", "1a", 0.6104, 0.4901, 0.3883], ["Cl", "1a", 0.6817, 0.3559, 0.7534], ["Cl", "1a", 0.7822, 0.2159, 0.0941], ["Cl", "1a", 0.817, 0.0538, 0.4492], ["Cl", "1a", 0.9125, 0.9182, 0.8147], ["Cl", "1a", 0.9881, 0.7884, 0.1631]], "relaxed_in": "r²SCAN+U+rVV10 (U = 2.5 eV on Fe)", "starting_structure": "a measured one from the Crystallography Open Database"}, "values": {"filled_shells": {"Fe 3d": {"electrons_per_atom": 5.8, "centre_eV": -5.06, "lower_mark_eV": -5.9, "upper_mark_eV": -1.2}, "Se 4p": {"electrons_per_atom": 2.9, "centre_eV": null, "lower_mark_eV": null, "upper_mark_eV": -3.8}, "Cl 3p": {"electrons_per_atom": 5.3, "centre_eV": -1.62, "lower_mark_eV": -4.3, "upper_mark_eV": -0.3}}, "shares_within_0.3_eV_of_the_valence_band_top_percent": {"Cl 3p": 93, "Fe 3d": 5, "the rest": 1}, "shares_within_0.3_eV_of_the_conduction_band_bottom_percent": {"Fe 3d": 65, "Cl 3p": 22, "Se 4p": 9, "the rest": 5}, "shares_of_the_highest_filled_state_percent": {"Cl 3p": 92, "Fe 3d": 5, "Se 4p": 1, "the rest": 2}, "shares_of_the_lowest_empty_state_percent": {"Fe 3d": 67, "Cl 3p": 17, "Se 4p": 12, "the rest": 4}}, "ground_state": {"method": "r²SCAN+U+rVV10", "program": "our DFT code", "energy_above_hull_meV_per_atom": 19, "magnetic_order": "ferrimagnetic"}, "notes_on_the_results": {"notes": ["Part of Se 4p lies far down, among the s bands, which pull its lower mark down to −14.3 eV, and can pull its centre too, which comes out at −6.04 eV, so neither is given as a value.", "The remaining notes are on the crystal's structure and ground state.", "Its opposed Fe moments are equal, as in an antiferromagnet, and it counts as ferrimagnetic only because no symmetry relates their sites."]}, "run_times": {"this_property": ["Our DFT code, r²SCAN+U+rVV10 single point with density of states (18 atoms, 36 k-points, 378-point k-mesh for the density of states, spin-polarised): 4.6 min on 16 vCPUs (AMD EPYC)."]}}